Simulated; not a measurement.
{"formula": "TbInO3", "space_group": "P6_3cm", "property": "relaxed structure and ground state", "method": {"name": "optB86b-vdW", "program": "VASP 6.6.1", "in_general": "The crystal is relaxed with density functional theory in VASP, a plane-wave PAW code, using optB86b-vdW, a nonlocal van der Waals functional, with spin. DFT starts from a learned potential's guess (PET-MAD or PET-OMat) where that lies near the starting structure, and from the starting structure too where the guess goes far. A few collinear magnetic orders are tried wherever a moment survives, and the relaxation keeps the starting symmetry unless such an order lowers it. All this is at 0 K, for perfectly ordered crystals, without zero-point energy, spin–orbit coupling or a Hubbard U. VASP gives the energies, forces and stresses, and our own optimiser moves the atoms and the cell, with the stress corrected for the finite cutoff.", "caveats": ["Holding 4f in the core can leave false steps in formation energy against La and Lu, which keep it in the valence. We haven't measured them in optB86b-vdW. A frozen 4f shell overstates the lanthanides' contraction. In our r²SCAN tests against measured cells, insulators' volumes were typically 2% too large with Pr or Nd and 1 to 2% too small with Dy to Tm, against 0.5% too large with Y, La or Lu.", "Tb's filled 4f level can really lie above the anions' bands, and narrow the gap greatly. Tb₂O₃'s measured optical gap is 3.8 eV (quoted by Gillen et al., arXiv:1208.0503), while in our test HSE06 gave 5.1 with that shell frozen.", "Our PAW files hold the 4f electrons of Tb in the core, as those of a trivalent ion, so its 4f moments and levels are left out unless a method treats that shell by name."]}, "notes": ["Tb is calculated as trivalent, with its 4f electrons held in the core, so their moment and levels are left out."], "structure": {"cell": {"a": 6.325, "c": 12.316}, "sites": [["Tb", "2a", 0, 0, 0], ["Tb", "4b", "1/3", "2/3", 0.0374], ["In", "6c", 0.3335, 0, 0.2712], ["O", "2a", 0, 0, 0.3039], ["O", "4b", "1/3", "2/3", 0.241], ["O", "6c", 0.3047, 0, 0.0999], ["O", "6c", 0.3635, 0, 0.4405]], "relaxed_in": "optB86b-vdW", "starting_structure": "a measured one from the Crystallography Open Database", "before_relaxation": {"space_group": "P6_3cm", "cell": {"a": 6.309, "c": 12.307}, "sites": [["Tb", "2a", 0, 0, 0], ["Tb", "4b", "1/3", "2/3", 0.0321], ["In", "6c", 0.334, 0, 0.2688], ["O", "2a", 0, 0, 0.3], ["O", "4b", "1/3", "2/3", 0.246], ["O", "6c", 0.317, 0, 0.1001], ["O", "6c", 0.3654, 0, 0.4367]]}}, "values": {"volume_Å3_per_atom": 14.22, "density_g_per_cm3": 7.51, "formation_energy_eV_per_atom": -2.739, "band_gap_eV": 2.08, "least_direct_gap_eV": 2.22, "magnetic_order_without_4f_moments": "none"}, "measured": ["Measured at an unlisted temperature: a = 6.309 Å and c = 12.307 Å (Min et al., Crystals, 2023; COD 1568586). The relaxed volume is 0.6% larger. In the measured cell, the relaxed fractional coordinates put every atom within 0.08 Å of its measured place."], "notes_on_the_results": {"notes": ["Relaxed TbInO₃: space group P6_3cm, 30 atoms in the primitive cell, 14.22 Å³ per atom, 7.51 g/cm³", "Neighbours: Tb1 and Tb2 have 7 O at 2.29 to 2.51 Å. In has 5 O at 2.09 to 2.15 Å [InO₅ trigonal bipyramid]. O1 and O2 have 3 In at 2.14 to 2.15 Å and 1 Tb at 2.42 to 2.51 Å. O3 and O4 have 1 In at 2.09 to 2.12 Å and 3 Tb at 2.29 to 2.41 Å. The shortest Tb–In distance is 3.52 Å, In–In 3.65 Å and Tb–Tb 3.65 Å.", "Formation energy: −2.739 eV per atom, from hcp Tb (space group P6_3/mmc), tetragonal In (space group I4/mmm) and O₂ molecules.", "Holding 4f in the core can leave false steps in formation energy against La and Lu, which keep it in the valence. We haven't measured them in optB86b-vdW. A frozen 4f shell overstates the lanthanides' contraction. In our r²SCAN tests against measured cells, insulators' volumes were typically 2% too large with Pr or Nd and 1 to 2% too small with Dy to Tm, against 0.5% too large with Y, La or Lu. Tb's filled 4f level can really lie above the anions' bands, and narrow the gap greatly. Tb₂O₃'s measured optical gap is 3.8 eV (quoted by Gillen et al., arXiv:1208.0503), while in our test HSE06 gave 5.1 with that shell frozen.", "Magnetism: no moments survive from a start with parallel spins. Tb's 4f moment is left out, since its 4f electrons are held in the core.", "Band gap (optB86b-vdW): 2.08 eV, indirect, from a point near k = (0.39, 0, 0) to Γ. The least direct gap is 2.22 eV, at Γ. Here k is in the reciprocal axes of the conventional cell."]}, "run_times": {"this_calculation": ["The learned potential PET-OMat, first guess at the structure, which DFT may not use (30 atoms): 9 s on 4 vCPUs (AMD EPYC).", "VASP, optB86b-vdW single point, 2 runs (30 atoms): 97 s (18 k-points, spin-polarised, light settings) and 3.1 min (75 k-points) on 32 vCPUs.", "The learned potential PET-OMat, finite-difference Hessian to precondition DFT's relaxation (30 atoms): 8 s on 4 vCPUs (AMD EPYC).", "VASP, optB86b-vdW relaxation (30 atoms, 18 k-points, 3 steps): 4.8 min on 32 vCPUs (AMD EPYC).", "VASP, optB86b-vdW single point with band energies (30 atoms, 32 k-points, bands at 53 k-points): 10 min on 32 vCPUs (AMD EPYC).", "Together these used 11 vCPU-hours."]}}